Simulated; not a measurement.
{"formula": "Hf4In3", "space_group": "P6/mmm", "property": "Bader charges", "method": {"name": "r²SCAN, with Bader's analysis of the density", "program": "our DFT code", "known_error": "In our tests on over 100 crystals, our DFT code's and VASP's mean charges of an element differed by 0.01 e in the median, and by about 0.3 e at most, in perchlorates, where our DFT code's match a calculation with all the electrons."}, "notes": ["Sites are numbered by element in the order of the structure's list, and are given only where an element's atoms differ by 0.05 e or more.", "A Bader charge is not an oxidation state: in a salt it's usually smaller, and in an alloy it also counts how the atoms share the space.", "Our own script averages the atoms' charges, and gives any maximum of the density on a bond between two like atoms of a non-metal or metalloid to those atoms.", "Electrons between the atoms, as in an electride, count as an atom's unless the density has a maximum there.", "The values leave out spin–orbit coupling."], "values": {"mean_charges_e": {"Hf": 0.64, "In": -0.85}, "charges_of_unlike_sites_e": {"Hf1": 0.84, "Hf2": 0.44}, "mean_basin_volumes_Å3": {"Hf": 20.2, "In": 23.3}}, "structure": {"cell": {"a": 5.62, "c": 5.507}, "sites": [["Hf", "2c", "1/3", "2/3", 0], ["Hf", "2e", 0, 0, 0.2364], ["In", "3g", 0.5, 0, 0.5]], "relaxed_in": "r²SCAN", "starting_structure": "a calculated one from the Alexandria database"}, "ground_state": {"method": "r²SCAN", "program": "our DFT code", "energy_above_hull_meV_per_atom": 22, "magnetic_order": "none"}, "run_times": {"this_property": ["Our DFT code, r²SCAN single point with Bader charges (7 atoms, 9×9×9 k-mesh): 23 s on 4 vCPUs (AMD EPYC)."]}}